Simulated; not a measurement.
{"formula": "LiO3", "space_group": "Imm2", "property": "surface energy and band edges", "of": {"face": "(1 0 1)", "terminations": ["Li, with 2 O at 0.91 Å beneath it as cut", "O, with 2 O at 0.36 Å beneath it as cut"]}, "method": {"name": "r²SCAN on a slab", "program": "dft"}, "notes": ["The cut breaks 13.2 Li–O (2.14 Å) bonds per nm², besides 6.6 Li–O (2.72 Å) contacts, for the two new faces together.", "The slab's two sides differ, so its energy and stress are their means, and any pair of numbers is in the order of the terminations.", "The slab is bare and stoichiometric. A learned potential (PET-OMat) chose its cut.", "The remaining notes are on the crystal's structure and ground state.", "r²SCAN can choose the wrong magnetic order, or give one to a crystal that really has none."], "caution": "Some of these results are doubtful; see the notes after them.", "structure": {"cell": {"a": 2.898, "b": 4.953, "c": 5.413}, "sites": [["Li", "2a", 0, 0, 0], ["O", "2a", 0, 0, 0.5024], ["O", "4d", 0, 0.2231, 0.6422]], "relaxed_in": "r²SCAN", "starting_structure": "a calculated one from the Open Quantum Materials Database", "slab": {"atoms": 48, "thickness_A": 15.3, "surface_cell": {"a": 3.94, "b": 7.89, "gamma": 77.8}}}, "values": {"mean_surface_energy_J_per_m2": null, "ionisation_energy_eV": null, "electron_affinity_eV": null}, "ground_state": {"method": "r²SCAN", "program": "dft", "energy_above_hull_meV_per_atom": 118, "magnetic_order": "antiferromagnetic"}, "notes_on_the_results": {"notes": ["As cut, the slab has an electric field inside, from a polar cut or from charge that passes between its sides, and it wasn't relaxed. Another termination of this face needn't have one. Such a field tilts a slab's levels, and makes its energy depend on its thickness. So its figures are unreliable, and none is given as a value.", "The remaining notes are on the crystal's structure and ground state.", "Where a spin is spread over several atoms, as here, the gap in r²SCAN was typically about half of HSE06's in our tests."], "on_the_method": {"known_error": "None applies, since it gives no value."}}, "run_times": {"this_property": ["The learned potential PET-OMat, first guess at the structure, which DFT may not use (8 atoms): 9 s on 4 vCPUs (AMD EPYC).", "The learned potential PET-OMat, screening and relaxations of candidate slabs, 4 runs (at most 96 atoms): from 67 s (1 face) to 4.2 min (12 faces) on 16 vCPUs, summing to 10 min.", "r²SCAN relaxation in a fixed cell, 4 runs (spin-polarised, cell with vacuum): from 17 s (24 atoms, 25 k-points, 5 steps) to 32 s (32 atoms, 25 k-points, 5 steps) on 16 vCPUs (AMD EPYC), summing to 97 s.", "r²SCAN single point, 16 runs (spin-polarised): from 9 s (24 atoms, 16 k-points, cell with vacuum) to 11 min (96 atoms, 60 k-points, cell with vacuum) on 16 vCPUs (AMD EPYC), summing to 22 min.", "r²SCAN single point, 4 runs (8 atoms, spin-polarised): from 9 s (180 k-points) to 11 s (144 k-points) on 4 vCPUs (AMD EPYC), summing to 40 s.", "r²SCAN single point with band energies, 2 runs (spin-polarised, cell with vacuum): 47 s (32 atoms, 36 k-points, bands at 56 k-points) and 59 s (48 atoms, 16 k-points, bands at 38 k-points) on 16 vCPUs (AMD EPYC).", "r²SCAN single point with band energies (8 atoms, 96 k-points, bands at 1 k-point, spin-polarised): 7 s on 4 vCPUs (AMD EPYC).", "HSE06 single point with band energies (8 atoms, 96 k-points, bands at 4 k-points, spin-polarised): 15 s on 16 vCPUs (AMD EPYC).", "HSE06 single point, 2 runs (spin-polarised, cell with vacuum): 51 s (32 atoms, 9 k-points) and 54 s (24 atoms, 16 k-points) on 16 vCPUs (AMD EPYC).", "Together these used 10 vCPU-hours.", "These runs were for 5 cuts of its faces together."]}}